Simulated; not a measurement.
{"material": "amorphous SiO₂/largely crystalline HfO₂ with an oxide layer of 75% V and 25% Ca", "family": "dipole layers between amorphous silica and largely crystalline hafnia", "design": {"dopant": "Ca", "codopant": "V", "share": 75}, "added_cations_1e14_per_cm2": {"Ca": 1.81, "V": 5.44}, "method": "Learned potentials made this structure. NEP89 quenched the two films, and PET-MAD relaxed them, and then, with every mass set to 25 u, melted the middle of the stack at 5000 K, held it at 3200 K for 4.5 ps, cooled it to 1400 K in 9 ps and then to 100 K, and relaxed it. r²SCAN at 500 eV (PAW, Γ point, dipole correction) then relaxed it for up to 12 steps, towards 0.12 eV/Å. Atoms tagged 0 stayed where the potentials put them, and those tagged 2 moved as one body. The undoped stacks' and crystalline oxides' values were calculated beforehand in the DFT code, with the same PAW files. A threshold shift is the vacuum step of a blank, which is the same stack with a layer of HfO₂, less this stack's.", "check_against_measurements": "This method missed its check: for six elements, differences between mean shifts were 0.32 V off, where 0.25 was allowed and predicting no change gives 0.44. That supports a large change's direction, and not its size. The other quantities are unchecked. No measured shift was compared for Ca. No measured shift was compared for V.", "limits": "There is no silicon channel, gate metal or fixed charge, and the layer was put at the interface by hand. The potentials have no explicit long-range electrostatics. PET-MAD's energies favour large dipoles more than r²SCAN's do, so it probably exaggerates differences between layers. The slab's free faces can set its gap. The melt's height is fixed by an assumed volume for each oxide, which the added thickness mostly repeats.", "note": "This is one small glass. Its step scatters from glass to glass by 0.6 to 1.2 V, depending on the layer, so only the mean of many is a prediction. A state's shares are as the DFT code divides it among the atoms, and another division would give other shares.", "zero_of_the_shifts": "The blank only adds HfO₂ to HfO₂, which should shift nothing, yet its vacuum step lies 0.26 ± 0.05 V from that of the stack with no layer, for an unknown cause. So the zero of these shifts is unsure by about that much, and those from the blank were mostly more negative than the measured ones.", "threshold_shift_of_all_cells_V": {"mean": -0.392, "standard_error": 0.072, "cells": 125, "mean_from_the_stack_with_no_layer": -0.116}, "r2SCAN": {"vacuum_step_hafnia_less_silica_eV": -0.732, "slab_gap_eV": 2.23, "highest_filled_state_shares": {"Si": 0.0, "O": 0.95, "Hf": 0.05, "Ca": 0.0, "V": 0.0}, "lowest_empty_state_shares": {"Si": 0.01, "O": 0.25, "Hf": 0.0, "Ca": 0.0, "V": 0.73}, "threshold_shift_V": -0.873, "largest_force_left_eV_per_angstrom": 0.332, "dopants": {"Ca": {"effective_coordination_number": 5.11, "oxygen_bond_angstrom": 2.349, "share_of_its_oxygens_on_Si": 0.09, "share_of_its_oxygens_on_Hf": 0.64}, "V": {"effective_coordination_number": 3.71, "oxygen_bond_angstrom": 1.7, "share_of_its_oxygens_on_Si": 0.41, "share_of_its_oxygens_on_Hf": 0.18}}, "Si_O_Si_bridges": 43, "oxygens_on_one_Si": 10, "O_O_bonds": 0}, "structure_from_the_learned_potentials": {"cell_angstrom": [10.5, 10.5, 30.0], "elements": "Si Si O O Si O O Si O Si Si Si O O O O Si Si O O O O Si O O O O O Si O Si O O O O O Si O Si O Si O O O O O O O O O Si O Si Si Si Si O Si O O O O O Si Si O O O O O O Si O Hf O Hf O O O O O O O O O Hf O Hf Hf O O O O O O Hf Hf O Hf Hf O O O O O O Hf Hf O Hf Hf Hf O O Hf O Hf O O Hf O Hf O O Hf Hf O Hf O O O O O O Hf O O O O Hf O Hf O O Ca O V O O O O V O O O Ca O O O V O O O V V O O V O", "tags": "0110000100011010001011010101101001010110101110000001011100011110110101012221211111212112122112121111211222211121222122222222121122211122112211111111111111111111111111111", "positions_angstrom": [[4.136, 7.156, 6.388], [7.226, 10.032, 11.843], [7.996, 2.22, 11.031], [8.192, 3.64, 8.707], [0.783, 10.255, 6.04], [3.46, 0.611, 9.073], [5.888, 6.121, 8.607], [4.087, 6.279, 11.599], [10.328, 5.417, 7.985], [1.398, 2.364, 6.534], [1.23, 7.497, 5.96], [7.049, 5.956, 12.051], [8.522, 9.428, 11.096], [1.045, 3.868, 6.11], [3.204, 2.513, 10.518], [9.166, 0.664, 8.906], [3.33, 0.616, 7.465], [4.938, 7.411, 9.004], [5.478, 6.155, 12.458], [4.761, 0.127, 6.926], [4.802, 0.674, 13.556], [7.917, 5.914, 13.412], [5.347, 4.935, 7.585], [3.411, 10.449, 11.541], [4.253, 4.158, 8.494], [5.971, 9.117, 12.497], [7.31, 9.97, 7.141], [1.274, 6.407, 9.964], [9.075, 7.911, 10.906], [4.71, 5.647, 6.269], [7.377, 3.415, 10.139], [0.608, 2.029, 7.915], [0.932, 1.259, 5.405], [1.152, 0.634, 10.168], [3.703, 7.352, 7.947], [3.934, 4.817, 10.973], [5.804, 9.42, 7.21], [5.812, 3.04, 10.02], [0.127, 4.06, 15.896], [8.168, 1.87, 6.76], [0.03, 1.495, 9.334], [9.794, 10.191, 6.637], [7.908, 0.491, 12.978], [6.059, 0.462, 11.09], [2.623, 6.702, 12.221], [0.265, 6.257, 5.516], [1.03, 7.616, 7.589], [5.348, 8.243, 6.142], [2.071, 10.156, 7.059], [5.714, 8.797, 8.713], [7.937, 3.423, 7.133], [10.392, 2.797, 10.331], [8.584, 0.428, 7.384], [2.734, 0.952, 10.435], [4.291, 3.588, 9.999], [1.122, 6.43, 11.586], [6.418, 3.913, 6.956], [10.377, 4.962, 6.423], [2.784, 7.264, 5.532], [4.401, 7.422, 10.5], [10.372, 7.491, 11.839], [7.416, 4.692, 11.123], [9.021, 4.29, 15.427], [0.256, 6.779, 8.754], [4.914, 10.374, 12.127], [7.683, 7.153, 11.197], [2.973, 2.084, 6.836], [9.524, 7.631, 9.37], [0.846, 8.879, 5.189], [0.634, 4.979, 12.125], [8.918, 4.305, 6.178], [8.104, 2.068, 12.641], [3.475, 0.391, 24.747], [10.095, 7.388, 23.283], [5.961, 2.139, 22.983], [8.445, 5.647, 20.668], [5.958, 5.638, 22.99], [4.591, 7.417, 21.129], [7.054, 2.011, 19.084], [7.303, 3.864, 20.857], [1.728, 2.184, 19.191], [1.833, 9.186, 19.018], [0.709, 9.137, 22.991], [9.923, 5.696, 19.319], [0.707, 5.639, 22.996], [0.507, 7.477, 19.411], [9.688, 2.061, 19.156], [2.182, 2.139, 24.375], [5.83, 0.355, 19.579], [8.723, 3.887, 24.752], [8.684, 2.144, 22.787], [8.415, 6.906, 15.894], [9.823, 0.394, 21.126], [3.437, 2.146, 22.791], [7.264, 0.368, 21.01], [10.094, 3.889, 23.28], [3.145, 2.184, 20.652], [1.923, 5.655, 18.708], [0.487, 3.822, 19.389], [8.412, 2.089, 20.704], [5.959, 9.138, 22.988], [9.821, 9.162, 19.197], [9.809, 3.822, 21.102], [3.435, 9.137, 22.794], [3.473, 3.888, 24.749], [8.681, 5.638, 22.795], [2.181, 5.637, 24.38], [3.178, 9.146, 20.621], [4.563, 9.15, 19.139], [8.448, 9.151, 20.677], [2.18, 9.137, 24.378], [0.614, 0.417, 19.405], [8.723, 0.391, 24.742], [8.722, 7.388, 24.753], [7.43, 9.137, 24.376], [9.807, 7.448, 21.143], [10.098, 0.389, 23.275], [6.282, 3.887, 24.801], [3.432, 5.638, 22.793], [7.432, 2.139, 24.372], [3.472, 7.388, 24.748], [4.847, 0.389, 23.277], [6.284, 0.39, 24.801], [1.032, 3.887, 24.807], [3.221, 5.659, 20.627], [7.43, 5.637, 24.378], [7.072, 5.694, 19.118], [5.836, 3.901, 19.464], [1.034, 0.39, 24.801], [1.032, 7.39, 24.811], [6.282, 7.389, 24.804], [9.208, 1.025, 15.71], [4.575, 2.1, 19.249], [4.574, 0.343, 21.154], [4.844, 3.888, 23.276], [8.684, 9.135, 22.793], [4.567, 3.913, 21.121], [2.05, 7.35, 20.763], [0.71, 2.14, 22.988], [4.844, 7.386, 23.277], [2.073, 0.382, 20.88], [5.899, 7.4, 19.549], [7.298, 7.396, 20.982], [2.046, 4.03, 20.783], [1.96, 9.234, 16.664], [6.891, 2.789, 13.477], [7.876, 5.645, 15.135], [10.382, 3.781, 17.446], [4.601, 3.068, 14.955], [1.105, 10.367, 14.838], [3.592, 4.775, 16.746], [5.02, 4.317, 16.158], [0.829, 0.572, 17.316], [0.698, 7.396, 17.286], [7.022, 9.148, 19.138], [8.246, 2.408, 17.185], [3.08, 7.255, 16.468], [1.104, 5.331, 15.634], [1.57, 2.348, 12.451], [1.921, 6.216, 16.97], [6.41, 1.28, 15.784], [4.627, 5.677, 19.204], [0.81, 2.763, 15.221], [5.729, 1.855, 14.448], [0.36, 1.066, 15.702], [9.513, 2.727, 13.039], [6.113, 5.515, 15.462], [0.352, 3.231, 11.988], [6.025, 3.668, 17.346]]}, "structure_after_r2SCAN": {"cell_angstrom": [10.5, 10.5, 30.0], "elements": "Si Si O O Si O O Si O Si Si Si O O O O Si Si O O O O Si O O O O O Si O Si O O O O O Si O Si O Si O O O O O O O O O Si O Si Si Si Si O Si O O O O O Si Si O O O O O O Si O Hf O Hf O O O O O O O O O Hf O Hf Hf O O O O O O Hf Hf O Hf Hf O O O O O O Hf Hf O Hf Hf Hf O O Hf O Hf O O Hf O Hf O O Hf Hf O Hf O O O O O O Hf O O O O Hf O Hf O O Ca O V O O O O V O O O Ca O O O V O O O V V O O V O", "tags": "0110000100011010001011010101101001010110101110000001011100011110110101012221211111212112122112121111211222211121222122222222121122211122112211111111111111111111111111111", "positions_angstrom": [[4.136, 7.156, 6.388], [7.266, 10.111, 11.899], [8.013, 2.454, 11.183], [8.192, 3.64, 8.707], [0.783, 10.255, 6.04], [3.46, 0.611, 9.073], [5.888, 6.121, 8.607], [4.113, 6.291, 11.619], [10.328, 5.417, 7.985], [1.398, 2.364, 6.534], [1.23, 7.497, 5.96], [7.025, 5.935, 12.149], [8.483, 9.448, 11.056], [1.045, 3.868, 6.11], [3.197, 2.54, 10.499], [9.166, 0.664, 8.906], [3.33, 0.616, 7.465], [4.938, 7.411, 9.004], [5.465, 6.25, 12.527], [4.761, 0.127, 6.926], [4.798, 1.005, 13.545], [7.735, 5.457, 13.512], [5.347, 4.935, 7.585], [3.473, 10.54, 11.577], [4.253, 4.158, 8.494], [5.984, 9.298, 12.632], [7.31, 9.97, 7.141], [1.308, 6.432, 9.945], [9.124, 7.952, 10.987], [4.71, 5.647, 6.269], [7.35, 3.49, 10.144], [0.608, 2.029, 7.915], [0.932, 1.259, 5.405], [1.173, 0.634, 10.185], [3.703, 7.352, 7.947], [4.028, 4.819, 10.998], [5.804, 9.42, 7.21], [5.82, 2.997, 9.988], [-0.05, 4.2, 16.556], [8.168, 1.87, 6.76], [0.043, 1.493, 9.345], [9.794, 10.191, 6.637], [8.064, 0.55, 12.968], [6.131, 0.574, 11.143], [2.64, 6.684, 12.223], [0.265, 6.257, 5.516], [1.03, 7.616, 7.589], [5.348, 8.243, 6.142], [2.071, 10.156, 7.059], [5.714, 8.797, 8.713], [7.937, 3.423, 7.133], [10.419, 2.773, 10.373], [8.584, 0.428, 7.384], [2.758, 0.97, 10.439], [4.315, 3.592, 10.001], [1.147, 6.488, 11.565], [6.418, 3.913, 6.956], [10.377, 4.962, 6.423], [2.784, 7.264, 5.532], [4.418, 7.421, 10.503], [10.501, 7.64, 11.84], [7.242, 4.879, 10.953], [8.988, 4.484, 15.818], [0.256, 6.779, 8.754], [4.968, 10.571, 12.214], [7.847, 7.188, 11.588], [2.973, 2.084, 6.836], [9.498, 7.558, 9.442], [0.846, 8.879, 5.189], [0.534, 5.067, 12.069], [8.918, 4.305, 6.178], [8.159, 2.152, 12.771], [2.973, 0.616, 25.465], [9.592, 7.614, 24.002], [5.459, 2.365, 23.702], [7.988, 5.862, 21.37], [5.456, 5.864, 23.709], [4.098, 7.632, 21.837], [6.622, 2.186, 19.752], [6.815, 4.081, 21.511], [1.287, 2.394, 19.9], [1.335, 9.419, 19.769], [0.207, 9.362, 23.709], [9.511, 5.917, 20.029], [0.205, 5.865, 23.715], [-0.004, 7.748, 20.134], [9.24, 2.306, 19.862], [1.68, 2.365, 25.094], [5.36, 0.581, 20.306], [8.221, 4.113, 25.47], [8.182, 2.37, 23.506], [8.566, 7.177, 15.486], [9.331, 0.628, 21.833], [2.935, 2.371, 23.51], [6.771, 0.6, 21.739], [9.592, 4.114, 23.999], [2.696, 2.405, 21.369], [1.58, 5.649, 19.358], [0.043, 4.034, 20.088], [7.938, 2.318, 21.411], [5.457, 9.363, 23.706], [9.32, 9.402, 19.91], [9.321, 4.051, 21.802], [2.933, 9.362, 23.513], [2.97, 4.114, 25.468], [8.179, 5.863, 23.513], [1.678, 5.863, 25.098], [2.701, 9.359, 21.346], [4.071, 9.389, 19.863], [7.945, 9.38, 21.405], [1.678, 9.363, 25.097], [0.148, 0.653, 20.149], [8.221, 0.617, 25.46], [8.22, 7.614, 25.472], [6.927, 9.362, 25.094], [9.313, 7.678, 21.85], [9.595, 0.614, 23.993], [5.78, 4.113, 25.519], [2.93, 5.863, 23.512], [6.929, 2.365, 25.09], [2.97, 7.613, 25.467], [4.345, 0.615, 23.995], [5.782, 0.616, 25.52], [0.53, 4.112, 25.526], [2.774, 5.836, 21.352], [6.927, 5.863, 25.097], [6.643, 5.942, 19.811], [5.386, 4.117, 20.098], [0.532, 0.615, 25.52], [0.53, 7.616, 25.529], [5.779, 7.615, 25.522], [8.901, 1.31, 16.253], [4.127, 2.337, 19.935], [4.08, 0.586, 21.862], [4.342, 4.114, 23.994], [8.181, 9.36, 23.511], [4.103, 4.12, 21.811], [1.576, 7.519, 21.402], [0.207, 2.366, 23.706], [4.342, 7.612, 23.996], [1.592, 0.606, 21.613], [5.428, 7.612, 20.27], [6.812, 7.61, 21.704], [1.558, 4.233, 21.525], [1.614, 9.424, 17.47], [6.97, 2.795, 13.684], [7.913, 5.763, 15.239], [9.983, 3.966, 18.074], [4.708, 3.417, 15.237], [0.806, 10.492, 15.592], [3.679, 5.175, 17.035], [5.074, 4.573, 16.578], [0.36, 0.754, 18.041], [0.304, 7.543, 18.036], [6.541, 9.366, 19.866], [7.93, 2.569, 17.88], [2.778, 7.486, 17.463], [0.973, 5.456, 16.391], [1.639, 2.575, 12.53], [1.58, 6.411, 17.768], [6.218, 1.369, 15.949], [4.185, 5.868, 19.911], [0.665, 2.878, 15.959], [5.66, 2.091, 14.642], [0.047, 1.227, 16.391], [9.599, 2.77, 13.169], [6.288, 5.74, 15.973], [0.342, 3.305, 12.024], [5.807, 3.872, 17.945]]}, "run_times": ["melt and quench of 2 cells with the learned potential PET-MAD, 64 runs (169 atoms): 3,159 to 12,857 s each on 4 vCPUs (AMD EPYC, Intel Xeon).", "r²SCAN relaxation, 128 runs (169 atoms): 112 to 1,063 s each on 16 vCPUs (AMD EPYC, Intel Xeon).", "HSE06 single point, 4 runs (169 atoms): 953 to 1,256 s each on 16 vCPUs (AMD EPYC, Intel Xeon)."]}